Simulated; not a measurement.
{"formula": "MgCoIn2", "space_group": "Cmcm", "property": "magnetocrystalline anisotropy and orbital moments", "method": {"name": "r²SCAN with spin–orbit coupling, in the projected form, by second variation, summed by tetrahedra", "program": "dft", "known_error": "On 20 ferromagnetic metals in our tests, given their measured structures and orders, it had the measured easy direction for 16 and the anisotropy constant within a factor of two for 10, but another order can reverse its sign. r²SCAN has no unique form for spins that can tilt. On 60 random magnets with small cells, in the DFT code but with smearing, older PAW data and coarser k-meshes, the spin–orbit part in its multicollinear form, which we trust less, differed from the projected form's by a median of 21%, and had the other sign for 6. In the projected form, second variation came within 10% of self-consistent runs for 56 of the 58 of those that had both."}, "notes": ["These values belong to the calculated collinear order, which may well not be the real one, and another order would have others.", "The anisotropy is for 0 K, and includes the dipolar energy. We haven't tested the orbital moments against measurements.", "The remaining notes are on the crystal's structure and ground state.", "r²SCAN puts the magnetic metals Cr, Fe and Co too low in energy beside many of their compounds, so one that has been made can seem unstable, most of all where that element is among its competing phases.", "r²SCAN can give a metal moments that are too large, or that the real one lacks, and can choose the wrong order."], "values": {"anisotropy_constant_MJ_per_m3": 0.77, "anisotropy_energy_meV_per_magnetic_atom": 0.36, "easy_axis": "a", "direction_is_clear_of_the_k_point_error": true, "spin_magnetisation_T": 0.15, "orbital_moments_μB": {"spins along a": {"Co": 0.09, "In": -0.004}, "spins along b": {"Co": 0.068, "In": -0.001}}}, "structure": {"cell": {"a": 3.512, "b": 10.184, "c": 8.54}, "sites": [["Mg", "4c", 0, 0.059, 0.25], ["Co", "4c", 0, 0.7654, 0.25], ["In", "8f", 0, 0.3606, 0.0487]], "relaxed_in": "r²SCAN", "starting_structure": "a calculated one from the Alexandria database"}, "ground_state": {"method": "r²SCAN", "program": "dft", "energy_above_hull_meV_per_atom": 85, "magnetic_order": "ferromagnetic"}, "notes_on_the_results": {"notes": ["Spin–orbit coupling is added to the collinear state by second variation. In r²SCAN the spin moments within atomic spheres are Mg −0.04, Co 1.30 μB.", "The easiest direction is a. Spins along b cost 0.365 meV per magnetic atom more, and along c, the hardest, 0.372. The barrier between the first two is K = 0.77 MJ/m³, to within about 0.03 from the k-points and how they are summed.", "In meV per magnetic atom, the energy along b less that along a is made of +0.351 from spin–orbit coupling in second variation with smearing, +0.009 from removing the smearing and +0.004 from the dipolar fields between the atoms (without a sample's shape). Half the change in each element's spin–orbit energy is Mg +0.001, Co +0.203, In +0.138. That splits what two elements cause together equally between them, and would add up to the first part if second order were exact.", "Orbital moments are means over a site's atoms, projected on orthogonalised (Löwdin) atomic orbitals, in second variation, and positive where parallel to the atom's spin.", "The anisotropy field 2|K|/M would be 12.7 T and the hardness 6.45, but no field, magnetic hardness or energy product is given as a value where μ₀M is under 0.2 T.", "The dipolar part is summed over the spin density of the run without spin–orbit coupling. It leaves out each atom's field on itself, taking an atom to be all the points that lie nearest to it.", "In its projected form, r²SCAN sees the spin density only along the direction that is being tested, so a tilt of the spins away from that direction has no exchange field.", "The finest k-mesh has 2,592 points. The directions' energies are summed on it by tetrahedra, which have no smearing but converge more slowly with the k-mesh. The density, the spin and orbital moments and the elements' shares have a Gaussian smearing of 0.1 eV. The PAW data and the cutoff, of 561 eV, are the defaults of the DFT code."]}, "run_times": {"this_property": ["r²SCAN single point (8 atoms, 324 k-points, spin-polarised): 72 s on 4 vCPUs (Intel Xeon).", "NumPy and SciPy, dipolar sum over the spin density: 8 s on 4 vCPUs (Intel Xeon).", "r²SCAN single point with force-theorem magnetic anisotropy, continued from the converged state (8 atoms, 324 k-points, 2,592-point k-mesh for the non-self-consistent bands, spin-polarised): 8.7 min on 4 vCPUs (Intel Xeon).", "Together these used 40 vCPU-minutes."]}}